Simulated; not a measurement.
{"formula": "Na3B3O4(OH)4", "space_group": "Cc", "property": "dielectric response", "method": {"name": "r²SCAN perturbation theory, at 0 K", "program": "dft"}, "notes": ["Any group that turns in the real crystal, and would add to the static permittivity, is held here in one orientation.", "The indices and the reflectance, at normal incidence, hold well below the gap and above the vibrations, and the polarisability is by Clausius and Mossotti's relation. A single permittivity is a mean over directions, and the single index and the reflectance follow from the mean electronic permittivity. The principal indices are listed lowest first, and the birefringence is their spread.", "Tensors have x along a and y in the plane of a and b, and a Born tensor is that of the atom at its site's listed position, with a row for each direction of the field. An element's sites are numbered in the structure's order.", "The listed frequencies are harmonic, at Γ and transverse, with each degenerate set given once. Stability away from Γ wasn't calculated.", "The static permittivity is for a cell that keeps its shape, so it leaves out any part from a piezoelectric strain.", "The remaining notes are on the crystal's structure and ground state.", "The gap in r²SCAN is typically 20 to 30% too narrow, by our tests."], "caution": "Some of these results are doubtful; see the notes after them.", "structure": {"cell": {"a": 12.804, "b": 7.696, "c": 6.932, "beta": 98.44}, "sites": [["Na", "4a", 0, 0.0122, 0], ["Na", "4a", 0.09, 0.4079, 0.4232], ["Na", "4a", 0.3447, 0.0905, 0.5342], ["H", "4a", 0.0459, 0.2728, 0.8571], ["H", "4a", 0.1473, 0.0405, 0.3159], ["H", "4a", 0.206, 0.2256, 0.8372], ["H", "4a", 0.3812, 0.2492, 0.8915], ["B", "4a", 0.1977, 0.2181, 0.1355], ["B", "4a", 0.2868, 0.4874, 0.6909], ["B", "4a", 0.3973, 0.2387, 0.1906], ["O", "4a", 0.1187, 0.1465, 0.2502], ["O", "4a", 0.1616, 0.1682, 0.9273], ["O", "4a", 0.1956, 0.4109, 0.1528], ["O", "4a", 0.2811, 0.3139, 0.7], ["O", "4a", 0.3003, 0.1469, 0.2062], ["O", "4a", 0.3846, 0.4294, 0.2186], ["O", "4a", 0.4352, 0.2119, 1.0004], ["O", "4a", 0.4769, 0.1684, 0.3455]], "relaxed_in": "r²SCAN", "starting_structure": "a measured one from the Crystallography Open Database"}, "values": {"static_permittivity": 6.66, "electronic_permittivity": 2.3, "ionic_permittivity": 4.35, "refractive_index": 1.52, "principal_refractive_indices": [1.493, 1.529, 1.53], "birefringence": 0.037, "reflectance_below_the_gap": 0.042, "electronic_polarisability_Å3_per_formula_unit": 12.2, "static_permittivity_tensor": [[6.61, 0, 0.35], [0, 6.73, 0], [0.35, 0, 6.63]], "electronic_permittivity_tensor": [[2.33, 0, 0.04], [0, 2.34, 0], [0.04, 0, 2.24]], "born_charges_e": [{"site": "Na1", "mean": 1.07, "tensor": [[1.18, 0.08, 0], [0.08, 1.0, -0.04], [-0.03, -0.05, 1.03]]}, {"site": "Na2", "mean": 1.09, "tensor": [[1.17, 0, -0.03], [0.03, 1.07, 0.03], [0.01, 0.01, 1.04]]}, {"site": "Na3", "mean": 1.07, "tensor": [[0.95, 0.02, -0.04], [0, 1.19, -0.05], [-0.04, -0.02, 1.08]]}, {"site": "H1", "mean": 0.63, "tensor": [[1.13, -0.35, 0.28], [-0.22, 0.39, -0.11], [0.32, -0.17, 0.37]]}, {"site": "H2", "mean": 0.59, "tensor": [[0.3, 0, 0.01], [-0.03, 0.96, -0.39], [0.02, -0.38, 0.49]]}, {"site": "H3", "mean": 0.72, "tensor": [[0.79, 0.34, -0.49], [0.45, 0.63, -0.42], [-0.49, -0.33, 0.73]]}, {"site": "H4", "mean": 0.59, "tensor": [[0.51, -0.1, 0.32], [-0.17, 0.44, -0.27], [0.37, -0.21, 0.82]]}, {"site": "B1", "mean": 2.24, "tensor": [[2.15, 0.26, 0.15], [0.31, 2.18, -0.03], [0.01, 0.11, 2.38]]}, {"site": "B2", "mean": 1.85, "tensor": [[2.06, 0.1, 0.27], [0, 2.83, -0.13], [0.27, -0.43, 0.66]]}, {"site": "B3", "mean": 2.21, "tensor": [[2.34, -0.26, 0.13], [-0.06, 2.07, -0.04], [0.02, 0.03, 2.21]]}, {"site": "O1", "mean": -1.37, "tensor": [[-1.37, -0.32, 0.3], [-0.35, -1.41, 0.4], [0.29, 0.31, -1.31]]}, {"site": "O2", "mean": -1.63, "tensor": [[-1.52, -0.06, -0.08], [-0.21, -1.44, -0.08], [0.01, -0.13, -1.92]]}, {"site": "O3", "mean": -1.52, "tensor": [[-1.46, -0.41, -0.14], [-0.46, -2.15, -0.21], [-0.21, -0.34, -0.96]]}, {"site": "O4", "mean": -1.67, "tensor": [[-1.3, -0.18, 0.06], [-0.15, -2.28, 0.31], [0.02, 0.42, -1.43]]}, {"site": "O5", "mean": -1.56, "tensor": [[-2.2, -0.09, -0.2], [-0.19, -1.32, 0.13], [-0.16, 0.07, -1.17]]}, {"site": "O6", "mean": -1.52, "tensor": [[-1.69, 0.56, -0.14], [0.52, -1.96, -0.03], [-0.04, -0.16, -0.9]]}, {"site": "O7", "mean": -1.38, "tensor": [[-1.25, 0.11, 0.12], [0.14, -1.08, 0.03], [0.11, 0, -1.8]]}, {"site": "O8", "mean": -1.4, "tensor": [[-1.78, 0.08, -0.52], [0.1, -1.11, 0.14], [-0.51, 0.07, -1.32]]}], "infrared_active_frequencies_cm-1": [70, 82, 91, 92, 115, 116, 127, 128, 135, 142, 143, 147, 157, 161, 165, 177, 182, 183, 189, 199, 202, 208, 224, 228, 229, 232, 239, 246, 254, 260, 274, 282, 283, 328, 350, 354, 375, 379, 380, 393, 400, 409, 428, 439, 463, 480, 494, 521, 528, 542, 556, 581, 588, 621, 631, 636, 638, 701, 729, 731, 733, 789, 802, 818, 840, 875, 877, 885, 901, 913, 925, 932, 953, 957, 958, 973, 1010, 1028, 1028, 1036, 1039, 1063, 1073, 1102, 1108, 1213, 1229, 1261, 1263, 1281, 1302, 1303, 1313, 1356, 1360, 1397, 1418, 2892, 2892, 3252, 3257, 3286, 3291, 3418, 3444], "permittivity_that_each_adds": [0.03, 0.38, 0.45, 0.62, 0.04, 0.05, 0.01, 0.11, 0.02, 0.01, 0.11, 0.13, 0.07, 0.02, 0.26, 0.13, 0.03, 0.01, 0.14, 0.02, 0.02, 0.09, 0.14, 0.1, 0.01, 0.1, 0.05, 0.04, 0.0, 0.03, 0.08, 0.16, 0.01, 0.0, 0.0, 0.02, 0.01, 0.0, 0.0, 0.01, 0.01, 0.0, 0.03, 0.01, 0.0, 0.0, 0.0, 0.01, 0.0, 0.0, 0.0, 0.0, 0.0, 0.0, 0.0, 0.0, 0.0, 0.02, 0.0, 0.0, 0.0, 0.02, 0.0, 0.03, 0.0, 0.07, 0.05, 0.01, 0.01, 0.01, 0.0, 0.05, 0.02, 0.02, 0.01, 0.06, 0.01, 0.01, 0.05, 0.06, 0.01, 0.01, 0.01, 0.0, 0.0, 0.04, 0.0, 0.01, 0.03, 0.0, 0.01, 0.01, 0.0, 0.01, 0.02, 0.0, 0.03, 0.02, 0.01, 0.01, 0.0, 0.01, 0.01, 0.0, 0.0], "other_optical_frequencies_cm-1": [], "highest_polar_longitudinal_frequency_cm-1": 3456}, "ground_state": {"method": "r²SCAN", "program": "dft", "energy_above_hull_meV_per_atom": 1, "magnetic_order": "none"}, "notes_on_the_results": {"notes": ["Of the 4.35 that the ions add to the mean permittivity, 0.62 comes from the vibration at 92 cm⁻¹ (kinetic energy 71% Na and 25% O), 0.45 from that at 91 cm⁻¹ (74% Na and 23% O) and 0.38 from that at 82 cm⁻¹ (74% Na and 24% O). The polar vibrations' mean frequency, weighted by what each adds and taken over inverse squares, is 132 cm⁻¹.", "The lowest optical vibration's kinetic energy is 77% O and 14% Na, and the highest one's 94% H.", "A proton lies in a short hydrogen bond, which harmonic vibrations describe poorly."], "on_the_method": {"known_error": "In our tests against measurements, in r²SCAN, electronic permittivities of main-group and closed-shell compounds were typically 4% too high (65 crystals), and static ones under 20 were 4% off (85, mostly measured at room temperature), but no tested crystal was molecular or hydrogen-bonded."}}, "run_times": {"this_property": ["r²SCAN DFPT Γ-point phonons, permittivity and Born charges with their ground state (36 atoms, 30 k-points, further k-points of its own for the field's response): 2.3 min on 16 vCPUs (Intel Xeon)."]}}